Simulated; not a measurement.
{"formula": "CaNi2Ga9", "space_group": "P6/mmm", "property": "orbital make-up of the electronic states", "method": {"name": "r²SCAN, with Löwdin's projections of the states", "program": "our DFT code", "known_error": "In our tests on 61 crystals, our DFT code and VASP agreed within 0.05 eV on a centre and 1 point on a share nine times in ten, but another choice of orbitals often changes a share by 10 to 60% of itself, and typically moves a centre by 0.1 eV, or by 0.3 for an early metal's d and 0.7 for a metal's p."}, "notes": ["Our DFT code projects the states on free atoms' orbitals, made orthogonal by Löwdin's method, and our own script averages over energy, so counts and shares are approximate.", "A shell's centre is the mean energy of the middle 80% of its filled states, over all its element's atoms, and its marks are the means around their 10% and 90% points. Its count includes its share of the bonds, so a formally empty shell has one too.", "Energies are from the Fermi level, and states are counted down to −12 eV, or −17 for Ga 4s and Ga 4p. A shell may have gaps between its marks, so its centre is a mean and needn't be a level. Weight in a distant band can pull a mark far out, and the centre too.", "Densities of states are of both spins, and are converged to about 5%, except beside narrow peaks and in dips. Those at the Fermi level are averaged over about 0.1 eV, so beside a steep edge they take in its tail.", "The rest of the states lies in shells that aren't named, such as most elements' outer s, or in no orbital, as between the atoms. Most metals' empty p shells aren't projected on, so their neighbours' counts and shares take in part of that weight.", "The empty d shell of Ca is projected on for the shares, and not for the counts.", "The d shell of Ca is wide enough to take in part of the neighbours' states, so its weight at the Fermi level can be too high."], "values": {"filled_shells": {"Ni 3d": {"electrons_per_atom": 8.8, "centre_eV": -3.0, "lower_mark_eV": -4.3, "upper_mark_eV": -1.7}, "Ga 4s": {"electrons_per_atom": 1.1, "centre_eV": -6.67, "lower_mark_eV": -10.7, "upper_mark_eV": -2.2}, "Ga 4p": {"electrons_per_atom": 2.1, "centre_eV": -4.34, "lower_mark_eV": -9.3, "upper_mark_eV": -1.2}}, "states_at_the_fermi_level_per_eV_per_atom": 0.36, "mean_states_per_eV_per_atom_in_ranges_from_the_fermi_level": {"−1.5 to 0 eV": 0.25, "−0.3 to 0 eV": 0.29, "0 to 0.3 eV": 0.39, "0 to 1.5 eV": 0.42}, "shares_at_the_fermi_level_percent": {"Ga 4p": 40, "Ga 4s": 27, "Ni 3d": 22, "Ca 3d": 6, "the rest": 5}, "states_at_the_fermi_level_per_eV_per_atom_of_its_element": {"Ca 3d": 0.27, "Ni 3d": 0.48, "Ga 4s": 0.13, "Ga 4p": 0.19}}, "structure": {"cell": {"a": 7.852, "c": 3.845}, "sites": [["Ca", "1a", 0, 0, 0], ["Ni", "2c", "1/3", "2/3", 0], ["Ga", "3f", 0.5, 0, 0], ["Ga", "6m", 0.2048, 0.4096, 0.5]], "relaxed_in": "r²SCAN", "starting_structure": "a calculated one from the Alexandria database"}, "ground_state": {"method": "r²SCAN", "program": "our DFT code", "energy_above_hull_meV_per_atom": 93, "magnetic_order": "none"}, "notes_on_the_results": {"notes": ["Within 1.5 eV of the Fermi level the density of states, per eV and atom and averaged over about 0.1 eV, is highest (0.56) at the upper end of that range. Within 1.5 eV of the Fermi level it is lowest (0.16) at −0.80 eV."]}, "run_times": {"this_property": ["Our DFT code, r²SCAN single point with density of states, 2 runs (12 atoms, 225 k-points, 1,700-point k-mesh for the density of states): 11 to 23 s each on 16 vCPUs.", "Of these, the runs added for the analysis of the shells (methods run: r²SCAN) used 2.9 vCPU-minutes.", "Of these, the runs added for the analysis of the Fermi level (methods run: r²SCAN) used 6.1 vCPU-minutes.", "A calculation may also rest on runs that weren't added for it."]}}